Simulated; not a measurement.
{"formula": "Na3Mg2WO6", "space_group": "C2/m", "property": "a calculation that gave no result", "of": {"calculation": "magnetocrystalline anisotropy", "settings": {"functional": "r2SCAN", "self-consistent": false}}, "method": {"name": "magnetocrystalline anisotropy, for the crystal as relaxed in r²SCAN+U (U = 3 eV on W)", "program": "dft"}, "notes": ["The remaining notes are on the crystal's structure and ground state.", "The gap in r²SCAN+U may be too narrow, but a U on Mo or W can also open a gap in a crystal that is really a metal.", "The magnetic orders were compared without spin–orbit coupling, which is strong on W, and can change which is lowest.", "r²SCAN+U can choose the wrong magnetic order, or give one to a crystal that really has none.", "A U can give moments to a compound with one d electron that really has none, as it does the metal SrVO₃, and VO₂, whose ions really pair."], "caution": "The crystal's structure or ground state is in some doubt; see the notes after the results.", "structure": {"cell": {"a": 5.268, "b": 9.297, "c": 5.607, "beta": 108.17}, "sites": [["Na", "2a", 0, 0, 0], ["Na", "4g", 0, 0.3262, 0], ["Mg", "4h", 0, 0.1707, 0.5], ["W", "2d", 0, 0.5, 0.5], ["O", "4i", 0.2565, 0, 0.6974], ["O", "8j", 0.2289, 0.3394, 0.7046]], "relaxed_in": "r²SCAN+U (U = 3 eV on W)", "starting_structure": "a calculated one from the Alexandria database"}, "ground_state": {"method": "r²SCAN+U", "program": "dft", "energy_above_hull_meV_per_atom": 35, "magnetic_order": "antiferromagnetic"}, "notes_on_the_results": {"notes": ["The anisotropy is not settled, since second variation couldn't be solved, and self-consistent runs alone aren't made for an order of so low a symmetry. The finest k-mesh has 75 points, with a smearing of 0.05 eV.", "The remaining notes are on the crystal's structure and ground state.", "The lowest calculated mixture of competing phases rests on the fitted energy of W, with which that metal's compounds are usually off by 0.1 eV for each of its atoms, and seldom by over 0.3. Alloys and other metal-rich compounds of W are left out in r²SCAN+U, and one of them might lower the mixture."]}, "run_times": {"this_calculation": ["r²SCAN single point with force-theorem magnetic anisotropy, stopped by an error (24 atoms, 45 k-points, spin-polarised): 41 s on 16 vCPUs (Intel Xeon).", "r²SCAN single point, 2 runs (24 atoms, spin-polarised): 19 s (45 k-points) and 21 s (75 k-points) on 16 vCPUs (Intel Xeon).", "pymatgen, Ewald sums of magnetic dipoles: 2 s on 4 vCPUs (AMD EPYC).", "Together these used 22 vCPU-minutes."]}}